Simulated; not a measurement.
{"formula": "Ag6Zn3Al", "space_group": "P2_1/m", "property": "relaxed structure and formation energy", "method": {"name": "r²SCAN", "program": "dft", "known_error": "On alloys and other crystals with few anions or none in our tests, it missed measured formation enthalpies by 0.05 eV per atom and volumes by 1.5% on average. Its competing phases and elements may have used any of our builds. Put on one zero, their energies agreed within 0.13 meV per atom in nine of ten, but about one magnetic run in fifty ended in another state."}, "notes": ["A learned potential took the relaxation's first steps, and DFT finished it. No distortion of lower symmetry was looked for, except any that an order of spins or orbitals brings, so the crystal may be unstable against one.", "The hull is built from a list of measured and predicted phases of these elements, in the same method. Most of those were relaxed by a learned potential and then loosely by DFT, which in a few left the potential's cell as it was.", "In our tests the cohesive energies of 22 transition metals missed by 0.4 eV per atom on average, and a compound carries its elements' errors in proportion.", "The states at the Fermi level are averaged over about 0.1 eV.", "A label such as Ag1 counts that element's sites, in the structure's order.", "The formation energy is relative to fcc Ag, hcp Zn and fcc Al.", "Our list of phases has no other structure of this formula, so none was compared."], "structure": {"cell": {"a": 7.574, "b": 4.564, "c": 10.11, "beta": 113.55}, "sites": [["Ag", "2e", 0.0116, 0.25, 0.1683], ["Ag", "2e", 0.0149, 0.25, 0.6718], ["Ag", "2e", 0.2296, 0.25, 0.9846], ["Ag", "2e", 0.4335, 0.25, 0.7874], ["Ag", "2e", 0.6082, 0.25, 0.5787], ["Ag", "2e", 0.7943, 0.25, 0.3736], ["Zn", "2e", 0.2064, 0.25, 0.4719], ["Zn", "2e", 0.4033, 0.25, 0.2797], ["Zn", "2e", 0.8222, 0.25, 0.8723], ["Al", "2e", 0.6236, 0.25, 0.0834]], "relaxed_in": "r²SCAN", "before_relaxation": {"source": "a calculated one from the Alexandria database", "space_group": "P2_1/m", "cell": {"a": 7.576, "b": 4.635, "c": 10.133, "beta": 111.03}, "sites": [["Ag", "2e", 0.0021, 0.25, 0.1645], ["Ag", "2e", 0.0065, 0.25, 0.665], ["Ag", "2e", 0.2227, 0.25, 0.9795], ["Ag", "2e", 0.4263, 0.25, 0.7861], ["Ag", "2e", 0.599, 0.25, 0.5756], ["Ag", "2e", 0.7852, 0.25, 0.3681], ["Zn", "2e", 0.1993, 0.25, 0.4684], ["Zn", "2e", 0.3934, 0.25, 0.2746], ["Zn", "2e", 0.816, 0.25, 0.866], ["Al", "2e", 0.6158, 0.25, 0.0786]]}}, "values": {"formation_energy_eV_per_atom": -0.029, "energy_above_hull_meV_per_atom": 28, "cohesive_energy_eV_per_atom": 2.55, "band_gap_eV": 0.0, "states_at_fermi_level_per_eV_per_atom": 0.25, "unenhanced_sommerfeld_coefficient_mJ_per_K2_per_mol_of_atoms": 0.58, "density_g_per_cm3": 9.02, "volume_Å3_per_atom": 16.02, "magnetic_order": "none", "dimensions_of_bonding": 3, "is_polar": false, "nearest_neighbours_Å": {"Ag–Al": 2.69, "Ag–Zn": 2.71, "Ag–Ag": 2.8}, "neighbours": {"Ag1": "1 Al at 2.71 Å, 5 Zn (3 at 2.72, 1 at 2.75 and 1 at 2.82 Å) and 6 Ag at 2.85 to 3.12 Å [anticuboctahedron]", "Ag2": "8 Ag at 2.80 to 2.92 Å and 4 Zn (2 at 2.86, 1 at 2.92 and 1 at 2.93 Å) [anticuboctahedron]", "Ag3 and Ag4": "4 Zn at 2.72 to 2.96 Å, 3 Al at 2.74 to 2.75 Å and 5 Ag at 2.90 to 2.97 Å [anticuboctahedron]", "Ag5": "7 Zn at 2.71 to 2.83 Å and 5 Ag at 2.84 to 2.94 Å [anticuboctahedron]", "Ag6": "1 Al at 2.69 Å, 4 Zn (1 at 2.72, 2 at 2.77 and 1 at 2.87 Å) and 7 Ag at 2.80 to 3.12 Å [anticuboctahedron]", "Zn1": "11 Ag at 2.77 to 2.96 Å and 1 Zn at 2.88 Å [anticuboctahedron]", "Zn2": "8 Ag at 2.71 to 2.80 Å, 3 Zn (1 at 2.88 and 2 at 2.90 Å) and 1 Al at 3.06 Å [anticuboctahedron]", "Zn3": "9 Ag at 2.72 to 2.93 Å, 2 Zn at 2.90 Å and 1 Al at 3.06 Å [anticuboctahedron]", "Al": "8 Ag at 2.69 to 2.75 Å, 2 Al at 3.01 Å and 2 Zn at 3.06 Å [anticuboctahedron]"}, "lowest_mixture_of_other_formulas": [{"formula": "Ag6Zn7", "space_group": "R-3m", "share_of_atoms": 0.557, "formation_energy_eV_per_atom": -0.052, "structure_is_from": "Alexandria"}, {"formula": "Ag3Al", "space_group": "R3", "share_of_atoms": 0.229, "formation_energy_eV_per_atom": -0.064, "structure_is_from": "the Materials Project"}, {"formula": "Ag4Al", "space_group": "P2_13", "share_of_atoms": 0.214, "formation_energy_eV_per_atom": -0.062, "structure_is_by_analogy": true}], "energy_above_that_mixture_meV_per_atom": 28}, "notes_on_the_results": {"notes": ["The relaxed crystal is itself among the listed phases, one from Alexandria.", "No lower state came from starting with parallel spins."]}, "run_times": {"relaxation_and_ground_state": ["The learned potential PET-MAD, first guess at the structure, which DFT may not use (20 atoms): 12 s on 4 vCPUs (AMD EPYC).", "r²SCAN single point (20 atoms, 36 k-points, spin-polarised): 44 s on 4 vCPUs (Intel Xeon).", "r²SCAN single point, 4 runs (20 atoms): from 10 s (96 k-points, light settings) to 33 s (280 k-points) on 16 vCPUs (Intel Xeon), summing to 89 s.", "r²SCAN relaxation, 2 runs (20 atoms): 29 s (280 k-points, 6 steps) and 90 s (120 k-points, 9 steps) on 16 vCPUs.", "r²SCAN single point with band energies (20 atoms, 144 k-points, bands at 216 k-points): 63 s on 16 vCPUs (Intel Xeon).", "Together these used 76 vCPU-minutes."]}}